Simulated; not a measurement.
{"formula": "Na2TlInF6", "space_group": "R3", "property": "spin–orbit splittings at the band edges", "method": {"name": "r²SCAN with spin–orbit coupling", "program": "dft", "known_error": "In our tests on 11 semiconductors with no atom heavier than tellurium, r²SCAN's split-off energies were typically 5% under the measured ones (in Carrier and Wei, arXiv:cond-mat/0403409), while its gaps are usually too narrow, and its spin splittings have had only one test against measurement (Sakano et al., arXiv:1205.3005)."}, "notes": ["The bands, and so the gap, were made self-consistent with spin–orbit coupling, with no atom moved.", "Coordinates of k are in the reciprocal axes of the conventional cell.", "The remaining notes are on the crystal's structure and ground state.", "Without spin–orbit coupling, the gap in r²SCAN of a halide of Tl or Pb is typically about 10% too narrow.", "With spin–orbit coupling a gap in r²SCAN is usually too narrow, so it needn't be nearer the real one than the gap without."], "structure": {"cell": {"a": 5.884, "c": 15.896}, "sites": [["Na", "3a", 0, 0, 0], ["Na", "3a", 0, 0, 0.4826], ["Tl", "3a", 0, 0, 0.2141], ["In", "3a", 0, 0, 0.6846], ["F", "9b", 0.0253, 0.3543, 0.4138], ["F", "9b", 0.0357, 0.5966, 0.2643]], "relaxed_in": "r²SCAN", "starting_structure": "a calculated one from the Alexandria database"}, "values": {"r²SCAN_gap_without_the_coupling_eV": 4.44, "r²SCAN_gap_with_the_coupling_eV": 4.34, "valence_top_at": "near k = (0.65, −0.46, 0.73)", "conduction_bottom_at": "near k = (0.01, 0, 1.48)", "valence_spin_splitting_meV": 3, "conduction_spin_splitting_meV": 4, "conduction_spin_splitting_coefficient_α_eV_Å": 0.14}, "ground_state": {"method": "r²SCAN", "program": "dft", "energy_above_hull_meV_per_atom": 42, "magnetic_order": "none"}, "notes_on_the_results": {"notes": ["Without the coupling, neither edge is a threefold level that lies clear of the other bands, so no split-off energy is given.", "Spins at the valence edge: the band's two branches lie 3.1 meV apart. The edge is a valley away from the k-points at which time reversal makes them meet, so it has no linear coefficient.", "Spins at the conduction edge: the band's two branches lie 3.6 meV apart. The edge lies 0.015 Å⁻¹ from the zone-boundary point k = (0, 0, 1.5), where time reversal makes them meet, and under 1 meV lower than the band there. Near that point they part by 2αk, with a linear coefficient α of 0.14 eV Å across [0 0 1] and next to nothing along it. The spins circle round the point at right angles to k, in Rashba's pattern. Their component along any one axis makes up at most 50% of their squared length, with each direction of k weighted by its splitting squared. Rashba's pattern makes up 100% of the spins' squared length, with the same weights."]}, "run_times": {"this_property": ["r²SCAN+SOC single point with band energies (10 atoms, 4×4×4 k-mesh, with a search for the band edges over many further k-points): 7 s on 16 vCPUs (AMD EPYC)."]}}